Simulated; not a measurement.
{"formula": "C10H18P2Pb", "space_group": "C2/c", "property": "band gap", "method": {"name": "HSE06, without phonons or spin–orbit coupling, but for the values that name the coupling", "program": "dft", "known_error": ""}, "notes": ["The change that spin–orbit coupling makes to the gap is from HSE06 made self-consistent with it.", "Coordinates of k are in the reciprocal axes of the conventional cell."], "values": {"band_gap_eV": 2.57, "gap_type": "direct", "valence_top_at": "zone-boundary point k = (1, 0, 0)", "conduction_bottom_at": "zone-boundary point k = (1, 0, 0)", "least_direct_gap_eV": 2.57, "band_gap_with_spin_orbit_eV": 2.42, "least_direct_gap_with_spin_orbit_eV": 2.42}, "structure": {"cell": {"a": 19.523, "b": 5.924, "c": 10.453, "beta": 95.58}, "sites": [["Pb", "4e", 0, 0.1006, 0.25], ["C", "8f", 0.0581, 0.2816, 0.7948], ["C", "8f", 0.1321, 0.3001, 0.8502], ["C", "8f", 0.1418, 0.1881, 0.9827], ["C", "8f", 0.1518, 0.4493, 0.3661], ["C", "8f", 0.1798, 0.1902, 0.7602], ["P", "8f", 0.0209, 0.2983, 0.6306], ["H", "8f", 0.1084, 0.2673, 0.048], ["H", "8f", 0.1182, 0.3654, 0.4291], ["H", "8f", 0.1292, 0.0086, 0.977], ["H", "8f", 0.1469, 0.3644, 0.2728], ["H", "8f", 0.1693, 0.0098, 0.7494], ["H", "8f", 0.1733, 0.2676, 0.6647], ["H", "8f", 0.195, 0.206, 0.0247], ["H", "8f", 0.2051, 0.4311, 0.4081], ["H", "8f", 0.2336, 0.2111, 0.7979]], "relaxed_in": "r²SCAN+rVV10", "starting_structure": "a measured one from the Crystallography Open Database"}, "ground_state": {"method": "r²SCAN+rVV10", "program": "dft", "energy_above_hull_meV_per_atom": 129, "band_gap_eV": 2.15, "band_gap_with_spin_orbit_eV": 1.98, "magnetic_order": "none"}, "notes_on_the_results": {"notes": ["The remaining notes are on the crystal's structure and ground state.", "Its volume ends 5% smaller than in the measured structure from which it began. The calculation leaves out thermal and zero-point expansion."]}, "run_times": {"this_property": ["HSE06 single point with band energies (62 atoms, 16 k-points, bands at 3 k-points): 48 s on 32 vCPUs (Intel Xeon).", "HSE06 single point with band energies (62 atoms, 9 k-points, bands at 1 k-point): 32 s on 16 vCPUs (Intel Xeon).", "HSE06+SOC single point with band energies (62 atoms, 9 k-points, bands at 1 k-point): 97 s on 32 vCPUs (Intel Xeon).", "Together these used 86 vCPU-minutes."]}}